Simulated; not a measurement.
{"fragment": "I", "formula": "I", "covered_by": "C6H6*, 3 in the cell, or 1.8 a nm²", "abbreviations": {"C6H6": "benzene, C6H6"}, "face": "tetragonal MoSi₂(112)", "about": "Part of a network of reactions for the thermal atomic layer deposition of MoSi2 on itself. The slab was cut from the crystal at rev-vdW-DF2's lattice (a = 3.215, c = 7.867 Å), and is 8.3 Å thick, with its lowest 57% of atoms held and Si outermost. In rev-vdW-DF2 it had the lowest surface energy of 19 endings of 9 low-index faces that aren't polar, each in its smallest cell, at chemical potentials midway between those of the film's equilibria with its two neighbouring solids. In rev-vdW-DF2's tests of this slab with Cl, CO and an adatom, a finer k-mesh than the energies' moved an energy of adsorption by up to 0.02 eV (1.8%), a wider cell (where the site was the same) by 0.03 eV (2.3%), and more held layers by 0.09 eV (7.4%), where the percentages are of those energies' mean size. Its outer atoms shift off their symmetric places, in patterns that lie within 0.02 eV a cell of one another. The film is taken to be this form of the crystal, though it may grow in another, or be amorphous.", "method": "Plane-wave PAW DFT in our DFT code. rev-vdW-DF2 made the structures and vibrations, from starts that learned potentials proposed, and r²SCAN+rVV10, optB88-vdW and RPBE are single points on those structures. optB88-vdW is close kin to rev-vdW-DF2, so their agreement shows little. RPBE has no dispersion, so it binds large fragments too weakly, to the slab and to each other. A star marks what is adsorbed. Energies are electronic, with no zero-point energy unless they say so. PET-MAD ran with D3 dispersion. The slab is Mo32Si80, with its lowest 64 atoms held, in a cell of 1.65 nm² by 25 Å, with a dipole correction. Its k-mesh is 2×2 shifted for structures and 2×2 shifted for energies, which are extrapolated from a Gaussian smearing of 0.2 eV. Each energy had a search for lower electronic states. rev-vdW-DF2's also tested for a magnet, and the other methods have spin only where it found one. In a bond or a structure the slab's atoms are marked (s) and the layer's (l), and z is from the slab's highest atom under the layer alone. Atoms count as bonded within 1.22 times the sum of their covalent radii plus 0.1 Å, and hollows of different stacking aren't told apart. Wavenumbers are with the slab held still, so by the reduced mass the stretch of a bond to one of its atoms is too low, by up to about half where that atom is much the lighter. The layer is held still too, so the stretch of a heavy atom's bond to one of its light atoms can be several times too low. The layer's copies are spectators, and whatever the equation names is added to them. Every structure has that same count, which stay whole on the slab but are arranged anew, and its energy is taken against the layer alone, as its own search arranged it, which needn't be the lowest way. What is added can squeeze the spectators into the rest of a small cell, which can cost more than on a wide face at this coverage. Only a metal atom that is added, bare or in a complex, may bond to spectators, and not if one of its ligands is their like. Any other bond to one counts as another species, and so as another step. Whether such a layer would form, or last at a process's temperature, isn't tested here.", "the_layer_alone_in_rev-vdW-DF2": {"copies_by_their_bonds": {"C to 1 Si (×2)": 3}}, "known_errors": ["Against 9 binding energies of H, O and small molecules on Ru, Rh and Ir, derived from measurements, the mean absolute error was 0.33 eV (29% of the mean size) in rev-vdW-DF2, 0.49 (43%) in r²SCAN+rVV10, 0.33 (29%) in optB88-vdW and 0.29 (25%) in RPBE. In rev-vdW-DF2, all of them were too strong. RPBE's error is mostly that of NH₃ and two alkanes, which it binds too weakly or not at all. In rev-vdW-DF2, 7 differences between them of over 0.2 eV (0.61 on average) were 25% off, and 100% had the right sign. So rev-vdW-DF2 missed our pass mark (0.2 eV and 25%, with differences under 50% off and 85% right in sign). Trends between faces are barely tested. No measured case had a halogen, a precursor or a large ligand, or was on Mo or a compound.", "That check is of clean faces. Among spectators only two values were checked, water's binding among O on Ru and CO's barrier to burning among O on Rh (with 0.44 of a layer, against the measured 0.5), and the mean absolute error was 0.18 eV (20% of the mean size) in rev-vdW-DF2, 0.33 (37%) in r²SCAN+rVV10, 0.18 (21%) in optB88-vdW and 0.27 (30%) in RPBE. These are too few for a pass.", "A lower arrangement may exist. A fragment that is no step's reactant has seldom had such a start.", "Of 161 random states and tops on covered faces, a search twice as long from another seed found one lower by over 0.1 eV for 29 (18%), by 1.12 eV at most, and only a higher one for 25. It found one for 1 of the 2 that had none.", "In 14 random cases with no spin in the narrower cells, VASP's r²SCAN+rVV10 gave the saddles' heights over their two ends within 0.008 eV of this program's on average (1.0% of their mean size), and 0.04 eV at worst."], "search": "The learned potential PET-MAD relaxed 120 starts, and then 64 changes to the lowest. Some were set aside, as a spectator rose out of contact with the slab (40 starts). Another learned potential relaxed the lowest again. DFT relaxed 4 of the proposed structures.", "reaction": "I(g) → I*", "its_energy_eV": {"covered": {"rev-vdW-DF2": -2.62, "r²SCAN+rVV10": -2.62, "optB88-vdW": -2.65, "RPBE": -2.09, "range": "0.56 eV, 22% of their mean size (0.03 eV without RPBE)", "signs": "agree"}, "clean": {"rev-vdW-DF2": -2.72, "r²SCAN+rVV10": -2.79, "optB88-vdW": -2.73, "RPBE": -2.32}}, "rise_from_the_clean_face_eV": {"rev-vdW-DF2": 0.1, "r²SCAN+rVV10": 0.17, "optB88-vdW": 0.08, "RPBE": 0.23, "range": "0.15 eV, 103% of their mean size (0.09 eV without RPBE)", "signs": "agree"}, "in_rev-vdW-DF2": {"bonded": "I to 1 Si", "bonded_on_the_clean_face": "I to 1 Si", "bonds_to_the_slab_Å": {"I1–Si(s)": [2.58]}, "bader_charge_e": -0.46, "work_function_eV": {"the_layer_alone": 4.27, "with_it": 4.52}, "to_the_nearest_spectators_Å": ["I1–H(l) 2.85", "I1–H(l) 2.85", "I1–H(l) 4.81"], "structure_Å": "I1 0.00 0.00 2.50; Si(s) -0.27 0.29 -0.05; H(l) 0.73 2.76 2.37; H(l) -2.77 -0.68 2.31; H(l) -3.37 3.44 2.51"}, "notes": ["Some of the clean face's values are from a cell of another width."], "doubts": ["Some of these results are doubtful; see the notes after them."], "notes_on_the_results": {"doubts": ["In rev-vdW-DF2 1 of 4 starts of I* didn't stay as they were. The lowest of those bonded to a spectator, or changed or pushed off one, 0.10 eV below the given state, which may be short-lived."]}, "run_times": ["a search for a fragment's layers with the learned potential PET-MAD (172 atoms): 1,796 s on 16 vCPUs (AMD EPYC).", "anneals by molecular dynamics, and relaxations with a learned potential, and not DFT (148 atoms): 67 s on one shared H100.", "relaxations with a learned potential, and not DFT, 2 runs (148 to 149 atoms): 3 s each on one shared H100.", "rev-vdW-DF2 relaxation of a slab in our DFT code, 9 runs (148 to 149 atoms): 115 to 809 s each on 16 vCPUs (AMD EPYC, Intel Xeon).", "rev-vdW-DF2 single point on a slab in our DFT code, with a search for lower electronic states, 3 runs (148 to 149 atoms): 31 to 280 s each on 16 vCPUs (AMD EPYC).", "a search for a fragment's poses with the learned potential PET-MAD (113 atoms): 78 s on 16 vCPUs (Intel Xeon).", "a search for a fragment's poses among spectators with the learned potential PET-MAD (149 atoms): 1,121 s on 16 vCPUs (Intel Xeon).", "r²SCAN+rVV10 single point on a slab in our DFT code, with a search for lower electronic states, 2 runs (148 to 149 atoms): 110 to 182 s each on 16 vCPUs (AMD EPYC, Intel Xeon).", "optB88-vdW single point on a slab in our DFT code, with a search for lower electronic states, 2 runs (148 to 149 atoms): 46 to 181 s each on 16 vCPUs (AMD EPYC, Intel Xeon).", "RPBE single point on a slab in our DFT code, with a search for lower electronic states, 2 runs (148 to 149 atoms): 46 to 47 s each on 16 vCPUs (AMD EPYC, Intel Xeon).", "rev-vdW-DF2 force constants of an adsorbate by finite differences in our DFT code (149 atoms): 116 s on 16 vCPUs (AMD EPYC)."]}